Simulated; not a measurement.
{"formula": "Rb2CePaTe4", "space_group": "P2/m", "property": "magnetic ground state among collinear orders", "method": {"name": "r²SCAN+rVV10", "program": "dft", "known_error": "On compounds of Ce, Yb and the actinides in our tests, it told rightly whether a magnet has a net moment or is an antiferromagnet in 29 of 41, and gave moments to 30 of 43 that have no magnetic order. Its competing phases and elements may have used any of our builds. Put on one zero, their energies agreed within 0.13 meV per atom in nine of ten, but about one magnetic run in fifty ended in another state."}, "notes": ["The moments are spins alone, and a site's is that within a sphere whose radius is about 0.4 of its atom's shortest bond.", "A label such as Te2 counts that element's sites, in the structure's order.", "The values with spin–orbit coupling rest on a further run, with no atom moved and the spins started along c. All the others leave it out. A small change in Ce's spin doesn't show that the coupling matters little.", "The polarisation is averaged over about 0.1 eV.", "Few compounds of Pa have been made, so a missing competing phase is likelier than usual.", "r²SCAN leaves the 4f electron of trivalent Ce at the Fermi level, which can make an insulator a metal. A partly filled 4f shell has several states in r²SCAN, and a calculation can end in one that is up to 0.1 eV per atom above the lowest.", "A partly filled 5f shell has several states in r²SCAN, and a calculation can end in one that is up to 0.1 eV per atom above the lowest, with another gap and another ranking of the magnetic orders. In our tests, r²SCAN's volumes for metals with moments on uranium, plutonium or americium ran from 6% too small to 15% too large.", "r²SCAN+rVV10 can give a metal moments that are too large, or that the real one lacks, and can choose the wrong order.", "The moment on Ce is the spin alone, without the orbital moment, which opposes the spin and is usually larger."], "caution": "Some of these results are doubtful; see the notes after them.", "structure": {"cell": {"a": 8.031, "b": 4.556, "c": 8.878, "beta": 106.99}, "sites": [["Rb", "1a", 0, 0, 0], ["Rb", "1e", 0.5, 0.5, 0], ["Ce", "1f", 0, 0.5, 0.5], ["Pa", "1g", 0.5, 0, 0.5], ["Te", "2m", 0.2425, 0, 0.7094], ["Te", "2n", 0.2673, 0.5, 0.2914]], "relaxed_in": "r²SCAN+rVV10", "starting_structure": "a calculated one from the Alexandria database"}, "values": {"magnetic_order": "ferromagnetic", "kind_of_order_is_decided_in_this_method": false, "net_moment_μB_per_formula_unit": 3.0, "magnetisation_T": 0.11, "site_moments_μB": {"Ce": 1.15, "Pa": 1.5, "Te2": -0.03}, "spin_polarisation_at_fermi_level_percent": 99, "whole_band_gap_of_the_insulating_spin_eV": 1.98, "with_spin_orbit": {"sizes_of_spin_moments_μB": {"Ce": 1.14, "Pa": 1.37}, "net_spin_moment_μB_per_formula_unit": 2.91}, "without_it_on_the_same_k_points": {"sizes_of_spin_moments_μB": {"Ce": 1.15, "Pa": 1.5}, "net_spin_moment_μB_per_formula_unit": 3.0}, "list_of_orders": [{"order": "spins opposed in none of the Pa–Pa pairs at 4.56 Å, none of the Ce–Ce pairs at 8.89 Å and half of the Ce–Pa pairs at 4.60 Å", "energy_meV_per_magnetic_atom": -62}, {"order": "parallel spins", "energy_meV_per_magnetic_atom": 0}, {"order": "spins opposed in none of the Pa–Pa pairs at 4.56 Å, all of the Ce–Ce pairs at 8.89 Å and none of the Ce–Pa pairs at 4.60 Å", "energy_meV_per_magnetic_atom": 0.7}, {"order": "Ce opposed to Pa (spins opposed in none of the Pa–Pa pairs at 4.56 Å, none of the Ce–Ce pairs at 8.89 Å and all of the Ce–Pa pairs at 4.60 Å)", "energy_meV_per_magnetic_atom": 28}, {"order": "spins opposed in all of the Pa–Pa pairs at 4.56 Å, none of the Ce–Ce pairs at 8.89 Å and half of the Ce–Pa pairs at 4.60 Å", "energy_meV_per_magnetic_atom": 74}]}, "ground_state": {"method": "r²SCAN+rVV10", "program": "dft", "energy_above_hull_meV_per_atom": 16}, "notes_on_the_results": {"notes": ["By their coarse meshes of k-points, the list's energies can be several meV off.", "The moments on protactinium are the spins alone, without the orbital moment, which opposes the spin and is usually as large or larger. The real moments on protactinium, and their order, may be quite different, and in many such metals they vanish.", "The magnetic order is undecided, since an order that lay near or below parallel spins in rougher runs has no final run on this structure. The values are for the lowest that has one.", "This is the lowest state found from nine collinear starts. The list's distances and energies, per Ce or Pa atom, are from rougher runs with fewer k-points, on the structure to which parallel spins first relaxed. With the two compared states relaxed and with the full k-points, the best other state lies 9.3 meV per Ce or Pa atom higher. The list leaves out further states, from +14.6 up.", "Parallel spins gain 19.5 meV per Ce or Pa atom by a distortion that changes the crystal's symmetry, to which an opposed order led. Much of that gain may come from another filling of the f orbitals, and not from the atoms' moves.", "Another order, which lay 0.7 meV per Ce or Pa atom above parallel spins in the rougher runs, has no final run on this state's structure. So their lead may be smaller.", "The list's differences are far larger than the final runs', so its states probably have other fillings of the orbitals, and those differences aren't couplings of the spins.", "It is a half-metal, with its gap in the minority spin. DFT can miss strong correlation in the 5f bands of protactinium, so the real states at the Fermi level may be quite different.", "Spin–orbit coupling takes the ground state's density of states at the Fermi level from 0.29 to 0.62 per eV per atom. So large a change may come from a sharp peak, and is then unreliable."]}}